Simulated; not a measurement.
{"material": "amorphous SiO₂/largely crystalline HfO₂ with an oxide layer of 75% Mo and 25% Ti", "family": "dipole layers between amorphous silica and largely crystalline hafnia", "design": {"dopant": "Mo", "codopant": "Ti", "share": 25}, "added_cations_1e14_per_cm2": {"Mo": 5.44, "Ti": 1.81}, "method": "Learned potentials made this structure. NEP89 quenched the two films, and PET-MAD relaxed them, and then, with every mass set to 25 u, melted the middle of the stack at 5000 K, held it at 3200 K for 4.5 ps, cooled it to 1400 K in 9 ps and then to 100 K, and relaxed it. r²SCAN at 500 eV (PAW, Γ point, dipole correction) then relaxed it for up to 12 steps, towards 0.12 eV/Å. Atoms tagged 0 stayed where the potentials put them, and those tagged 2 moved as one body. The undoped stacks' and crystalline oxides' values were calculated beforehand in the DFT code, with the same PAW files. A threshold shift is the vacuum step of a blank, which is the same stack with a layer of HfO₂, less this stack's.", "check_against_measurements": "This method missed its check: for six elements, differences between mean shifts were 0.32 V off, where 0.25 was allowed and predicting no change gives 0.44. That supports a large change's direction, and not its size. The other quantities are unchecked. No measured shift was compared for Mo. Measured with Ti alone, in other stacks: about +0.25 V for 1 nm of its oxide (Maeng et al., Applied Physics Letters 96, 082905, 2010).", "limits": "There is no silicon channel, gate metal or fixed charge, and the layer was put at the interface by hand. The potentials have no explicit long-range electrostatics. PET-MAD's energies favour large dipoles more than r²SCAN's do, so it probably exaggerates differences between layers. The slab's free faces can set its gap. The melt's height is fixed by an assumed volume for each oxide, which the added thickness mostly repeats.", "note": "This is one small glass. Its step scatters from glass to glass by 0.6 to 1.2 V, depending on the layer, so only the mean of many is a prediction. A state's shares are as the DFT code divides it among the atoms, and another division would give other shares.", "zero_of_the_shifts": "The blank only adds HfO₂ to HfO₂, which should shift nothing, yet its vacuum step lies 0.26 ± 0.05 V from that of the stack with no layer, for an unknown cause. So the zero of these shifts is unsure by about that much, and those from the blank were mostly more negative than the measured ones.", "threshold_shift_of_all_cells_V": {"mean": -0.298, "standard_error": 0.073, "cells": 119, "mean_from_the_stack_with_no_layer": -0.015}, "r2SCAN": {"vacuum_step_hafnia_less_silica_eV": -1.852, "slab_gap_eV": 2.707, "highest_filled_state_shares": {"O": 0.96, "Si": 0.01, "Hf": 0.03, "Ti": 0.0, "Mo": 0.0}, "lowest_empty_state_shares": {"O": 0.38, "Si": 0.0, "Hf": 0.04, "Ti": 0.02, "Mo": 0.57}, "threshold_shift_V": -0.002, "largest_force_left_eV_per_angstrom": 0.117, "dopants": {"Mo": {"effective_coordination_number": 4.06, "oxygen_bond_angstrom": 1.803, "share_of_its_oxygens_on_Si": 0.04, "share_of_its_oxygens_on_Hf": 0.62}, "Ti": {"effective_coordination_number": 4.51, "oxygen_bond_angstrom": 1.88, "share_of_its_oxygens_on_Si": 0.27, "share_of_its_oxygens_on_Hf": 0.45}}, "Si_O_Si_bridges": 46, "oxygens_on_one_Si": 4, "O_O_bonds": 0}, "structure_from_the_learned_potentials": {"cell_angstrom": [10.5, 10.5, 30.0], "elements": "O O O O O O O O O O Si O O Si O Si O Si Si Si O O Si O Si Si O O O O O O O O O Si Si Si Si O O O O Si Si Si Si O O O O O O Si O Si Si Si O Si Si O O O Si O O O O O O O Hf O O Hf O O O Hf Hf O Hf O Hf Hf Hf Hf O Hf O O Hf O O O Hf Hf Hf O O O O O O O O O O O O Hf Hf O Hf Hf O O O Hf O O Hf O O O O O Hf O O O O O O Hf O O Hf O O O O Hf O O O Ti O O O O O Mo O O O O O Ti Mo O Mo O O O O Mo O Mo O Mo O O", "tags": "000000101001100110010111001110000001011111110011010100101011101010111111111211222211112211212122112222211112221211221211111121212122122122112222111111111111111111111111111111", "positions_angstrom": [[5.554, 1.892, 6.06], [6.562, 4.452, 5.552], [10.26, 9.547, 7.498], [0.335, 1.472, 8.616], [4.855, 10.169, 7.425], [3.696, 0.195, 5.084], [0.24, 4.446, 9.91], [0.95, 10.071, 5.171], [8.863, 3.765, 13.969], [6.982, 8.707, 7.526], [5.445, 3.518, 6.354], [5.012, 7.145, 13.236], [6.951, 4.29, 17.428], [2.313, 3.588, 5.988], [0.058, 5.784, 7.763], [3.637, 6.969, 9.539], [1.947, 7.156, 13.447], [0.138, 5.9, 6.149], [1.889, 1.726, 8.22], [6.385, 8.042, 13.147], [4.656, 7.613, 8.33], [2.489, 5.95, 8.908], [4.653, 5.81, 12.383], [8.117, 3.726, 9.225], [2.177, 0.62, 5.544], [10.296, 10.442, 8.826], [6.052, 4.96, 12.306], [1.792, 0.779, 11.695], [9.366, 2.438, 11.022], [8.821, 9.131, 5.467], [3.919, 3.954, 5.896], [5.776, 3.847, 7.944], [0.394, 7.495, 5.799], [2.238, 0.575, 7.152], [6.264, 9.827, 5.284], [5.843, 10.411, 11.174], [7.304, 8.705, 5.912], [3.073, 1.502, 11.035], [0.861, 5.77, 9.166], [0.476, 7.058, 10.091], [8.917, 0.13, 9.632], [6.63, 5.736, 9.958], [0.89, 8.828, 12.032], [2.66, 3.604, 13.04], [7.601, 5.665, 5.994], [6.919, 4.729, 8.748], [8.732, 0.948, 11.042], [5.962, 9.423, 12.429], [7.612, 5.646, 7.617], [2.834, 2.446, 14.142], [9.173, 5.46, 5.548], [9.642, 0.244, 12.193], [2.057, 3.175, 7.536], [10.387, 9.056, 5.955], [0.894, 9.686, 9.685], [5.102, 0.3, 5.94], [7.234, 5.725, 11.489], [5.566, 8.991, 8.29], [4.226, 6.184, 10.842], [0.697, 10.371, 12.468], [9.264, 3.901, 10.37], [7.103, 7.134, 5.457], [7.378, 7.212, 12.115], [1.957, 2.213, 5.122], [1.281, 8.39, 10.535], [1.336, 4.87, 5.638], [5.816, 9.549, 9.791], [8.663, 4.979, 11.44], [3.049, 3.024, 11.584], [2.86, 8.226, 10.218], [2.905, 1.587, 9.441], [7.134, 0.911, 11.268], [6.526, 0.855, 20.75], [7.313, 8.264, 18.527], [4.797, 4.338, 21.382], [1.28, 7.111, 23.384], [2.147, 7.214, 18.245], [8.465, 4.396, 21.06], [8.279, 5.746, 24.859], [10.03, 4.446, 24.488], [4.782, 1.862, 23.387], [4.782, 5.743, 24.856], [9.855, 2.672, 20.423], [5.125, 9.814, 20.555], [3.31, 0.419, 20.615], [8.676, 5.35, 17.653], [6.528, 9.695, 24.486], [6.532, 4.45, 24.486], [5.918, 9.832, 16.792], [6.42, 8.069, 20.313], [6.528, 8.223, 23.094], [8.314, 1.769, 21.309], [1.279, 1.861, 23.388], [10.299, 8.701, 18.926], [1.278, 8.551, 24.909], [8.278, 0.493, 24.863], [1.684, 5.158, 17.995], [8.701, 9.822, 18.834], [10.028, 9.697, 24.487], [3.031, 2.972, 23.102], [10.03, 2.973, 23.1], [8.277, 8.552, 24.906], [4.783, 3.303, 24.913], [7.686, 9.67, 20.641], [1.204, 7.021, 21.25], [10.287, 6.068, 14.493], [0.673, 4.242, 21.015], [4.776, 0.493, 24.858], [10.03, 8.222, 23.096], [3.03, 8.224, 23.096], [2.815, 5.292, 19.774], [8.279, 7.111, 23.381], [2.667, 3.9, 21.158], [1.218, 0.572, 16.934], [4.779, 7.111, 23.382], [3.031, 4.446, 24.489], [10.032, 1.033, 19.1], [1.28, 5.742, 24.857], [8.332, 1.974, 16.587], [1.348, 9.157, 17.873], [9.007, 3.3, 18.723], [0.892, 8.355, 15.997], [9.95, 6.041, 20.848], [3.648, 0.636, 15.611], [8.28, 3.304, 24.913], [8.287, 7.12, 21.221], [10.027, 5.694, 22.901], [3.828, 5.304, 17.406], [8.28, 1.86, 23.388], [4.71, 1.754, 21.311], [1.279, 3.3, 24.916], [3.022, 0.445, 22.902], [6.465, 3.073, 19.803], [3.03, 5.696, 22.902], [10.025, 0.444, 22.903], [2.986, 7.367, 20.241], [4.779, 8.551, 24.91], [6.527, 0.445, 22.902], [10.388, 2.205, 17.37], [4.714, 7.231, 21.319], [1.277, 0.492, 24.861], [6.531, 5.695, 22.899], [6.532, 2.973, 23.099], [3.028, 9.698, 24.487], [8.555, 6.89, 16.532], [5.55, 2.009, 16.98], [3.456, 9.154, 17.327], [1.849, 1.217, 15.124], [1.074, 4.032, 13.192], [4.672, 7.572, 18.927], [10.288, 5.773, 18.844], [3.844, 0.929, 18.705], [9.831, 4.269, 16.514], [1.564, 6.964, 15.062], [1.266, 3.256, 18.345], [1.822, 1.966, 21.047], [1.655, 5.286, 15.957], [2.363, 9.311, 19.861], [4.483, 0.776, 11.332], [7.5, 8.379, 16.385], [10.328, 4.278, 14.575], [3.328, 7.28, 15.632], [6.517, 4.515, 20.872], [6.545, 5.827, 19.749], [0.54, 2.52, 15.392], [7.207, 0.944, 18.805], [1.061, 0.05, 14.035], [4.434, 0.163, 17.109], [8.632, 9.699, 16.818], [4.277, 6.989, 17.212], [5.874, 7.026, 16.591], [7.068, 2.498, 17.678], [3.567, 4.932, 13.193], [7.076, 8.361, 14.564]]}, "structure_after_r2SCAN": {"cell_angstrom": [10.5, 10.5, 30.0], "elements": "O O O O O O O O O O Si O O Si O Si O Si Si Si O O Si O Si Si O O O O O O O O O Si Si Si Si O O O O Si Si Si Si O O O O O O Si O Si Si Si O Si Si O O O Si O O O O O O O Hf O O Hf O O O Hf Hf O Hf O Hf Hf Hf Hf O Hf O O Hf O O O Hf Hf Hf O O O O O O O O O O O O Hf Hf O Hf Hf O O O Hf O O Hf O O O O O Hf O O O O O O Hf O O Hf O O O O Hf O O O Ti O O O O O Mo O O O O O Ti Mo O Mo O O O O Mo O Mo O Mo O O", "tags": "000000101001100110010111001110000001011111110011010100101011101010111111111211222211112211212122112222211112221211221211111121212122122122112222111111111111111111111111111111", "positions_angstrom": [[5.554, 1.892, 6.06], [6.562, 4.452, 5.552], [10.26, 9.547, 7.498], [0.335, 1.472, 8.616], [4.855, 10.169, 7.425], [3.696, 0.195, 5.084], [0.226, 4.442, 9.921], [0.95, 10.071, 5.171], [8.86, 3.494, 13.937], [6.982, 8.707, 7.526], [5.445, 3.518, 6.354], [4.962, 7.094, 13.24], [6.902, 4.047, 17.514], [2.313, 3.588, 5.988], [0.058, 5.784, 7.763], [3.634, 6.948, 9.532], [1.739, 6.982, 13.488], [0.138, 5.9, 6.149], [1.889, 1.726, 8.22], [6.343, 7.975, 13.162], [4.656, 7.613, 8.33], [2.482, 5.931, 8.906], [4.61, 5.754, 12.388], [8.115, 3.722, 9.223], [2.177, 0.62, 5.544], [10.296, 10.442, 8.826], [6.011, 4.906, 12.303], [1.814, 0.739, 11.724], [9.363, 2.41, 11.02], [8.821, 9.131, 5.467], [3.919, 3.954, 5.896], [5.776, 3.847, 7.944], [0.394, 7.495, 5.799], [2.238, 0.575, 7.152], [6.264, 9.827, 5.284], [5.856, 10.366, 11.191], [7.304, 8.705, 5.912], [3.086, 1.458, 11.043], [0.853, 5.758, 9.164], [0.47, 7.052, 10.076], [8.917, 0.116, 9.635], [6.623, 5.719, 9.969], [0.933, 8.78, 12.033], [2.673, 3.512, 13.108], [7.601, 5.665, 5.994], [6.919, 4.729, 8.748], [8.743, 0.915, 11.052], [5.961, 9.369, 12.447], [7.612, 5.646, 7.617], [2.858, 2.352, 14.218], [9.173, 5.46, 5.548], [9.671, 0.208, 12.192], [2.057, 3.175, 7.536], [10.387, 9.056, 5.955], [0.885, 9.687, 9.702], [5.102, 0.3, 5.94], [7.207, 5.672, 11.504], [5.566, 8.991, 8.29], [4.19, 6.149, 10.85], [0.718, 10.316, 12.469], [9.254, 3.879, 10.377], [7.103, 7.134, 5.457], [7.351, 7.145, 12.158], [1.957, 2.213, 5.122], [1.284, 8.374, 10.519], [1.336, 4.87, 5.638], [5.835, 9.525, 9.798], [8.634, 4.924, 11.471], [3.073, 2.958, 11.647], [2.86, 8.21, 10.199], [2.892, 1.586, 9.456], [7.149, 0.859, 11.307], [6.481, 0.57, 20.81], [7.27, 7.98, 18.58], [4.756, 4.059, 21.467], [1.228, 6.811, 23.442], [2.093, 6.979, 18.295], [8.398, 4.122, 21.155], [8.228, 5.445, 24.918], [9.978, 4.146, 24.546], [4.73, 1.562, 23.445], [4.73, 5.442, 24.914], [9.822, 2.372, 20.476], [5.07, 9.543, 20.599], [3.26, 0.139, 20.666], [8.608, 5.107, 17.706], [6.476, 9.394, 24.544], [6.481, 4.149, 24.545], [5.872, 9.63, 16.899], [6.364, 7.786, 20.355], [6.476, 7.922, 23.152], [8.273, 1.485, 21.363], [1.227, 1.56, 23.446], [10.268, 8.469, 18.966], [1.227, 8.251, 24.967], [8.226, 0.193, 24.921], [1.64, 4.921, 18.042], [8.645, 9.548, 18.884], [9.976, 9.396, 24.545], [2.979, 2.672, 23.16], [9.978, 2.672, 23.158], [8.225, 8.252, 24.964], [4.731, 3.002, 24.971], [7.623, 9.381, 20.698], [1.157, 6.74, 21.309], [10.157, 5.853, 14.559], [0.629, 3.965, 21.063], [4.724, 0.193, 24.917], [9.978, 7.922, 23.155], [2.978, 7.923, 23.155], [2.772, 5.024, 19.832], [8.227, 6.81, 23.439], [2.629, 3.622, 21.211], [1.194, 0.368, 16.958], [4.727, 6.81, 23.44], [2.979, 4.146, 24.547], [9.993, 0.774, 19.134], [1.229, 5.441, 24.915], [8.274, 1.728, 16.656], [1.307, 8.946, 17.912], [8.961, 3.046, 18.799], [0.769, 8.158, 16.068], [9.913, 5.759, 20.902], [3.655, 0.432, 15.637], [8.229, 3.003, 24.971], [8.238, 6.83, 21.274], [9.975, 5.393, 22.959], [3.736, 5.099, 17.42], [8.228, 1.559, 23.446], [4.655, 1.479, 21.366], [1.227, 3.0, 24.974], [2.97, 0.144, 22.96], [6.41, 2.803, 19.861], [2.978, 5.395, 22.96], [9.974, 0.144, 22.961], [2.94, 7.097, 20.287], [4.727, 8.25, 24.968], [6.475, 0.144, 22.96], [10.33, 1.965, 17.4], [4.662, 6.955, 21.374], [1.225, 0.192, 24.919], [6.48, 5.394, 22.957], [6.481, 2.673, 23.157], [2.976, 9.397, 24.545], [8.445, 6.629, 16.559], [5.487, 1.78, 17.099], [3.412, 8.91, 17.347], [1.869, 1.083, 15.159], [1.074, 3.889, 13.272], [4.609, 7.315, 18.971], [10.235, 5.523, 18.894], [3.74, 0.68, 18.757], [9.705, 4.024, 16.536], [1.413, 6.768, 15.111], [1.2, 3.024, 18.371], [1.76, 1.684, 21.109], [1.521, 5.085, 16.016], [2.316, 9.039, 19.928], [4.492, 0.726, 11.33], [7.437, 8.146, 16.416], [10.273, 4.06, 14.614], [3.181, 7.051, 15.659], [6.477, 4.239, 20.939], [6.488, 5.537, 19.799], [0.53, 2.346, 15.446], [7.176, 0.679, 18.879], [1.071, -0.049, 14.05], [4.383, -0.044, 17.163], [8.578, 9.448, 16.878], [4.167, 6.795, 17.234], [5.751, 6.877, 16.578], [7.027, 2.253, 17.771], [3.54, 4.875, 13.231], [7.018, 8.241, 14.604]]}, "run_times": ["melt and quench of 2 cells with the learned potential PET-MAD, 64 runs (174 atoms): 2,381 to 6,620 s each on 4 vCPUs (AMD EPYC, Intel Xeon).", "r²SCAN relaxation, 127 runs (174 atoms): 99 to 1,526 s each on 16 vCPUs (AMD EPYC, Intel Xeon).", "HSE06 single point, 4 runs (174 atoms): 614 to 946 s each on 16 vCPUs (AMD EPYC, Intel Xeon)."]}